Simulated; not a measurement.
{"formula": "La3IrSi3", "space_group": "C2/m", "property": "Mössbauer parameters", "of": {"nucleus": "193Ir"}, "method": {"name": "r²SCAN", "program": "dft", "known_error": "These runs use the DFT code's usual PAW data, as the ground state did."}, "notes": ["The hyperfine field rests on the calculated magnetic order, leaves out its orbital and dipolar parts, which can be as large, and isn't given as a value. It has hardly been tested at this nucleus, and may be several times off.", "Spin–orbit coupling is left out, which can move the gradients at and beside Ir. In our tests it moved some heavy elements' by next to nothing, and Bi's in Bi₂Se₃ by over half.", "The gradients are those of the magnetic state, whose order, uneven filling of the orbitals or slight distortion can give a site a gradient or an asymmetry that the structure's symmetry forbids."], "caution": "The crystal's structure or ground state is in some doubt; see the notes after the results.", "structure": {"cell": {"a": 11.477, "b": 4.34, "c": 14.176, "beta": 109.09}, "sites": [["La", "4i", 0.024, 0, 0.3886], ["La", "4i", 0.1106, 0, 0.9211], ["La", "4i", 0.2446, 0, 0.2288], ["Ir", "4i", 0.2617, 0, 0.6174], ["Si", "4i", 0.3143, 0, 0.4604], ["Si", "4i", 0.4082, 0, 0.9261], ["Si", "4i", 0.4523, 0, 0.766]], "relaxed_in": "r²SCAN", "starting_structure": "a calculated one from the Alexandria database"}, "values": {"sites": {"Ir": {"isomer_shift_mm_per_s": 0.86, "quadrupole_splitting_mm_per_s": 1.45, "Vzz_1e21_V_per_m2": 9.4, "asymmetry": 0.09, "Vzz_axis": "at 84° to its shortest bond (to Si)", "contact_hyperfine_field_T": null}}}, "ground_state": {"method": "r²SCAN", "program": "dft", "energy_above_hull_meV_per_atom": 49, "magnetic_order": "antiferromagnetic"}, "notes_on_the_results": {"notes": ["The parameters are for atoms at rest. Velocities are for the γ ray of 73 keV. The splitting has the sign of eQVzz, for the ground level's tabulated quadrupole moment Q of +751 mb (Stone, IAEA, INDC(NDS)-0833, 2021).", "At Ir the calculation gives a contact hyperfine field of size 3.8 T.", "By Löwdin's projections in the DFT code, Ir's d orbitals hold 8.03 electrons, and dxy + dx²−y² − (dxz + dyz)/2 − dz² is −0.03, with z along the axis of Vzz. These counts move charge from anions to cations, so they compare only between sites with like neighbours, and to about 0.03 electron. A positive imbalance makes Vzz more positive, but uneven p orbitals, which aren't counted, often outweigh it.", "The isomer shift is against Ir metal, from the density at the nucleus by a straight line that is fitted to the measured shifts of 7 sites. So few sites make the known error itself unsure, and five of them are complex ions, which we calculated in salts of our own choice.", "The remaining notes are on the crystal's structure and ground state.", "Only some starts reach its moments, and DFT often gives such a metal moments that the real one lacks, so this one's may not be real.", "Relaxing the crystal in its magnetic order failed or led to another order, so its structure is not its own minimum."]}, "run_times": {"this_property": ["r²SCAN single point with electric field gradients (28 atoms, 162 k-points, spin-polarised): 11 min on 16 vCPUs (Intel Xeon).", "r²SCAN single point with electric field gradients on a coarser k-mesh as a check (28 atoms, 100 k-points, spin-polarised): 11 min on 16 vCPUs (Intel Xeon).", "r²SCAN single point, 2 runs (28 atoms, 144 k-points, spin-polarised): 6.6 to 11 min each on 16 vCPUs (AMD EPYC).", "Together these used 11 vCPU-hours."]}}